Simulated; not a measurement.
{"formula": "ScIn3", "space_group": "Pm-3m", "property": "Bader charges", "method": {"name": "r²SCAN, with Bader's analysis of the density", "program": "our DFT code", "known_error": "In our tests on over 100 crystals, our DFT code's and VASP's mean charges of an element differed by 0.01 e in the median, and by about 0.3 e at most, in perchlorates, where our DFT code's match a calculation with all the electrons."}, "notes": ["A Bader charge is not an oxidation state: in a salt it's usually smaller, and in an alloy it also counts how the atoms share the space.", "Our own script averages the atoms' charges, and gives any maximum of the density on a bond between two like atoms of a non-metal or metalloid to those atoms.", "Electrons between the atoms, as in an electride, count as an atom's unless the density has a maximum there."], "values": {"mean_charges_e": {"Sc": 1.37, "In": -0.46}, "mean_basin_volumes_Å3": {"Sc": 13.3, "In": 25.8}}, "structure": {"cell": {"a": 4.491}, "sites": [["Sc", "1a", 0, 0, 0], ["In", "3c", 0, 0.5, 0.5]], "relaxed_in": "r²SCAN", "starting_structure": "a measured one from the Crystallography Open Database"}, "ground_state": {"method": "r²SCAN", "program": "our DFT code", "energy_above_hull_meV_per_atom": 0, "magnetic_order": "none"}, "run_times": {"this_property": ["Our DFT code, r²SCAN single point with Bader charges (4 atoms, 2,916 k-points): 7 s on 4 vCPUs (AMD EPYC)."]}}